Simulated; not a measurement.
{"formula": "Ba2CaGa2P4", "space_group": "C2/m", "property": "band gap", "method": {"name": "HSE06, without phonons or spin–orbit coupling, but for the values that name the coupling", "program": "dft"}, "notes": ["HSE06's band edges were sought on its k-mesh, at points where the ground state's bands lie at or near their edges, and where its own levels pointed to a narrower gap. So a place that symmetry doesn't fix is usually taken from those bands, and is only rough.", "Coordinates of k are in the reciprocal axes of the conventional cell."], "structure": {"cell": {"a": 15.546, "b": 4.024, "c": 7.554, "beta": 109.68}, "sites": [["Ba", "4i", 0.1253, 0, 0.549], ["Ca", "2a", 0, 0, 0], ["Ga", "4i", 0.3331, 0, 0.0229], ["P", "4i", 0.2109, 0, 0.1758], ["P", "4i", 0.4757, 0, 0.2511]], "relaxed_in": "r²SCAN+rVV10", "starting_structure": "a calculated one from the Alexandria database"}, "values": {"band_gap_eV": 0.85, "gap_type": "indirect", "valence_top_at": "near k = (0.92, 0.12, 0)", "conduction_bottom_at": "zone-boundary point k = (1, 0, 0)", "least_direct_gap_eV": 0.9, "least_direct_gap_at": "zone-boundary point k = (1, 0, 0)", "band_gap_with_spin_orbit_eV": 0.85}, "ground_state": {"method": "r²SCAN+rVV10", "program": "dft", "energy_above_hull_meV_per_atom": 0, "band_gap_eV": 0.47, "magnetic_order": "none"}, "notes_on_the_results": {"notes": ["At their nearest, the two edges' k-points lie 0.19 Å⁻¹ apart.", "Spin–orbit coupling doesn't change the gap in r²SCAN on this structure, and so is taken not to change HSE06's."], "on_the_method": {"known_error": "In our tests on 27 semiconductors to which it gave under 1 eV, HSE06 missed the measured gap by 0.2 eV on average."}}, "run_times": {"this_property": ["HSE06 single point with band energies (9 atoms, 80 k-points, bands at 5 k-points): 23 s on 16 vCPUs (AMD EPYC).", "r²SCAN single point, 2 runs (9 atoms): 6 s (48 k-points) and 16 s (200 k-points) on 4 vCPUs (AMD EPYC).", "r²SCAN single point with band energies (9 atoms, 108 k-points, bands at 179 k-points): 10 s on 16 vCPUs (AMD EPYC).", "r²SCAN single point with band energies, 2 runs (9 atoms, 108 k-points): 10 s (bands at 49 k-points) and 16 s (bands at 26 k-points) on 4 vCPUs (AMD EPYC).", "r²SCAN+SOC single point with band energies (9 atoms, 80 k-points, with a search for the band edges over many further k-points): 18 s on 16 vCPUs (AMD EPYC).", "Together these used 17 vCPU-minutes.", "Of these, the runs added for a study of the band edges with spin–orbit coupling (methods run: r²SCAN, r²SCAN+SOC) used 11 vCPU-minutes.", "A calculation may also rest on runs that weren't added for it."]}}